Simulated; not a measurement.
{"series": "CH3C(CH)(O)O*, on the clean faces of conductors", "what_changes": "the face", "about": "These values are gathered from the members' own records, and the series may have further members that aren't given here. A pair of members is compared in the methods that have both. The methods disagree on it if two put it in opposite orders, each by more than any stated margin, and it's otherwise too close to tell if one is within that margin. Signs are counted likewise. A percentage is null where the mean size is within the margin. Agreement between methods doesn't show that they're right.", "quantities": [{"quantity": "the energy of 3 CH4(g) + 2 H2O(g) → CH3C(CH)(O)O* + 6 H2(g), in eV", "methods_and_checks": ["Plane-wave PAW DFT. rev-vdW-DF2 made the structures and vibrations, from starts that learned potentials proposed, and r²SCAN+rVV10, optB88-vdW and RPBE are single points on those structures. optB88-vdW is close kin to rev-vdW-DF2, so their agreement shows little, and RPBE has no dispersion, so it binds large fragments too weakly. A star marks what is adsorbed. Each fragment is alone in its cell on a clean face, where a film that grows is crowded and rough. Energies are electronic, with no zero-point energy unless they say so. Against 9 binding energies of H, O and small molecules on Ru, Rh and Ir, derived from measurements, the mean absolute error was 0.33 eV (29% of the mean size) in rev-vdW-DF2, 0.49 (43%) in r²SCAN+rVV10, 0.33 (29%) in optB88-vdW and 0.29 (25%) in RPBE. In rev-vdW-DF2, all of them were too strong. RPBE's error is mostly that of NH₃ and two alkanes, which it binds too weakly or not at all. In rev-vdW-DF2, 7 differences between them of over 0.2 eV (0.61 on average) were 25% off, and 100% had the right sign. So rev-vdW-DF2 missed our pass mark (0.2 eV and 25%, with differences under 50% off and 85% right in sign). Trends between faces are barely tested. No measured case had a halogen, a precursor or a large ligand, or was on Mo or a compound."], "members": [{"member": "Ir(100)", "rev-vdW-DF2": 2.82, "r²SCAN+rVV10": 2.98, "optB88-vdW": 2.75, "RPBE": 4.59}, {"member": "Ru(10-11)", "rev-vdW-DF2": 2.18, "r²SCAN+rVV10": 2.32, "optB88-vdW": 2.14, "RPBE": 4.07}], "agreement": {"margin": 0.05, "all methods but RPBE": {"on_each_member's_sign": {"agree": 2, "disagree": 0}, "on_each_pair's_order": {"agree": 1, "disagree": 0}}, "all methods": {"on_each_member's_sign": {"agree": 2, "disagree": 0}, "on_each_pair's_order": {"agree": 1, "disagree": 0}}, "r²SCAN+rVV10 against rev-vdW-DF2": {"on_each_member's_sign": {"agree": 2, "disagree": 0}, "on_each_pair's_order": {"agree": 1, "disagree": 0}, "mean_difference": 0.15, "mean_absolute_difference_as_percent_of_the_mean_size": 6.0, "mean_absolute_difference_in_changes_between_members_as_percent_of_their_mean_size": 3.1}, "optB88-vdW against rev-vdW-DF2": {"on_each_member's_sign": {"agree": 2, "disagree": 0}, "on_each_pair's_order": {"agree": 1, "disagree": 0}, "mean_difference": -0.055, "mean_absolute_difference_as_percent_of_the_mean_size": 2.2, "mean_absolute_difference_in_changes_between_members_as_percent_of_their_mean_size": 4.7}, "RPBE against rev-vdW-DF2": {"on_each_member's_sign": {"agree": 2, "disagree": 0}, "on_each_pair's_order": {"agree": 1, "disagree": 0}, "mean_difference": 1.83, "mean_absolute_difference_as_percent_of_the_mean_size": 73.2, "mean_absolute_difference_in_changes_between_members_as_percent_of_their_mean_size": 18.8}}}]}